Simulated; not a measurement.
{"formula": "CaCrIrO6", "space_group": "P-31c", "property": "band gap", "method": {"name": "HSE06, without phonons or spin–orbit coupling", "program": "dft", "known_error": "In our tests on 44 magnetic insulators of 3d metals, HSE06 missed the measured gap, mostly an edge of absorption, by 0.7 eV on average, and was usually too wide."}, "notes": ["Whether the gap is direct is judged in the zone of the magnetic cell, which is twice as large as the crystal's primitive cell and folds its bands.", "Spin–orbit coupling, which is left out, may change this gap.", "The remaining notes are on the crystal's structure and ground state.", "The magnetic orders were compared without spin–orbit coupling, which is strong on Ir, and can change which is lowest.", "r²SCAN can choose the wrong magnetic order, or give one to a crystal that really has none."], "caution": "Some of these results are doubtful; see the notes after them.", "values": {"band_gap_eV": 1.32, "gap_type": "direct", "least_direct_gap_eV": 1.32, "band_gap_with_spin_orbit_eV": null}, "structure": {"cell": {"a": 5.068, "c": 9.948}, "sites": [["Ca", "2b", 0, 0, 0], ["Cr", "2c", "1/3", "2/3", 0.25], ["Ir", "2d", "2/3", "1/3", 0.25], ["O", "12i", -0.0054, 0.3683, 0.6457]], "relaxed_in": "r²SCAN", "starting_structure": "a calculated one from the Alexandria database"}, "ground_state": {"method": "r²SCAN", "program": "dft", "energy_above_hull_meV_per_atom": 183, "band_gap_eV": 0.19, "band_gap_with_spin_orbit_eV": 0.17, "magnetic_order": "antiferromagnetic"}, "notes_on_the_results": {"notes": ["HSE06 can hold up moments and open a false gap in a compound of a 4d or 5d metal that is really a metal, as many ruthenates and molybdates are.", "HSE06 with spin–orbit coupling isn't set up here for magnets. The change that the coupling makes in r²SCAN would leave a gap of 1.30 eV, but what it does to this partly filled shell there needn't hold in HSE06.", "The remaining notes are on the crystal's structure and ground state.", "In its magnetic order, a distortion strains the crystal by up to 1.1% and shifts atoms by up to 0.04 Å, which is averaged out in the structure that is given.", "The ground state's band edges weren't searched for again with spin–orbit coupling, so its gap with that may be too wide."]}, "run_times": {"this_property": ["HSE06 single point with band energies (36 atoms, 16 k-points, bands at 7 k-points, spin-polarised): 63 s on 16 vCPUs (AMD EPYC)."]}}